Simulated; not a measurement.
{"formula": "Bi(SeO3)Cl", "space_group": "Pnma", "property": "electric field gradients and quadrupole couplings", "method": {"name": "r²SCAN", "program": "dft", "known_error": "In our tests on 74 crystals, 83 quadrupole couplings of various elements lay typically 10% from the measured ones, and within 25% four times in five, though small ones can be far off."}, "notes": ["The gradients are for atoms at rest. Vzz is the tensor's principal value of largest size. A coupling is the size of eQVzz/h, for the isotope's tabulated quadrupole moment Q (Stone, IAEA, INDC(NDS)-0833, 2021, and for Bi arXiv:2503.19488). A site's number counts its element's sites in the structure's order. The gradients are calculated with harder PAW data than usual, which can change the gradients at elements other than Bi by about a tenth.", "Spin–orbit coupling is left out, which can move the gradients at and beside Bi. In our tests it moved some heavy elements' by next to nothing, and Bi's in Bi₂Se₃ by over half.", "The remaining notes are on the crystal's structure and ground state.", "With spin–orbit coupling a gap in r²SCAN is usually too narrow, so it needn't be nearer the real one than the gap without."], "structure": {"cell": {"a": 11.904, "b": 5.336, "c": 7.006}, "sites": [["Bi", "4c", 0.0497, 0.25, 0.2049], ["Se", "4c", 0.2886, 0.25, 0.5131], ["Cl", "4c", 0.4395, 0.25, 0.8913], ["O", "4c", 0.2302, 0.25, 0.2923], ["O", "8d", 0.1166, 0.5112, 0.976]], "relaxed_in": "r²SCAN", "starting_structure": "a measured one from the Crystallography Open Database"}, "values": {"sites": {"Bi": {"Vzz_1e21_V_per_m2": -20.4, "asymmetry": 0.22, "Vzz_axis": "at 44° to its shortest bond (to O)", "isotope": "209Bi", "quadrupole_coupling_size_MHz": 209, "highest_NQR_line_MHz": 34.6}, "Se": {"Vzz_1e21_V_per_m2": -35.3, "asymmetry": 0.12}, "Cl": {"Vzz_1e21_V_per_m2": -5.48, "asymmetry": 0.74, "isotope": "35Cl", "quadrupole_coupling_size_MHz": 10.8, "highest_NQR_line_MHz": 5.89}, "O1": {"Vzz_1e21_V_per_m2": 14.0, "asymmetry": 0.29, "isotope": "17O", "quadrupole_coupling_size_MHz": 8.65, "highest_NQR_line_MHz": 2.55}, "O2": {"Vzz_1e21_V_per_m2": 13.6, "asymmetry": 0.49, "isotope": "17O", "quadrupole_coupling_size_MHz": 8.4, "highest_NQR_line_MHz": 2.42}}}, "ground_state": {"method": "r²SCAN", "program": "dft", "energy_above_hull_meV_per_atom": 0, "magnetic_order": "none"}, "notes_on_the_results": {"notes": ["By Löwdin's projections, Bi's p orbital along the axis of Vzz holds 0.55 electrons, and the two across it 0.51 each on average. These counts move charge from anions to cations, so they compare only between sites with like neighbours, and to about 0.03 electron. In our tests an imbalance of under 0.2 electron followed the gradient poorly.", "The remaining notes are on the crystal's structure and ground state.", "The crystal's relaxation began in space group Pna2_1 with 24 atoms in the primitive cell, and ended within 0.03 Å of the higher symmetry of space group Pnma.", "Without spin–orbit coupling, a wide gap in r²SCAN of an oxide of Bi is typically within about 10% of the measured edge of absorption."]}, "run_times": {"this_property": ["r²SCAN single point with electric field gradients (24 atoms, 108 k-points, 800 eV cutoff): 41 s on 16 vCPUs (AMD EPYC).", "r²SCAN single point (24 atoms, 108 k-points): 22 s on 16 vCPUs (AMD EPYC).", "Together these used 17 vCPU-minutes."]}}